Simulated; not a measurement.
{"formula": "CaVSi4O11", "space_group": "Pna2_1", "property": "a calculation that gave no result", "of": {"calculation": "a switching path"}, "method": {"name": "a switching path, for the crystal as relaxed in r²SCAN+U (U = 1 eV on V)", "program": "The DFT code for the ground state"}, "notes": ["The remaining notes are on the crystal's structure and ground state.", "r²SCAN+U can choose the wrong magnetic order, or give one to a crystal that really has none.", "A U can give moments to a compound with one d electron that really has none, as it does the metal SrVO₃, and VO₂, whose ions really pair."], "caution": "The crystal's structure or ground state is in some doubt; see the notes after the results.", "structure": {"cell": {"a": 9.527, "b": 12.162, "c": 8.983}, "sites": [["Ca", "4a", 0.2186, 0.0866, 0.0008], ["V", "4a", 0.0284, 0.0131, 0.302], ["Si", "4a", 0.0173, 0.7392, 0.6729], ["Si", "4a", 0.0247, 0.7417, 0.336], ["Si", "4a", 0.2322, 0.3366, 0.6748], ["Si", "4a", 0.2413, 0.3353, 0.3348], ["O", "4a", 0.041, 0.1381, 0.8423], ["O", "4a", 0.0583, 0.6924, 0.5049], ["O", "4a", 0.048, 0.1401, 0.1641], ["O", "4a", 0.0811, 0.3445, 0.7587], ["O", "4a", 0.093, 0.0492, 0.4567], ["O", "4a", 0.094, 0.3461, 0.2437], ["O", "4a", 0.1665, 0.736, 0.7597], ["O", "4a", 0.1757, 0.9499, 0.8307], ["O", "4a", 0.1783, 0.7392, 0.2581], ["O", "4a", 0.1876, 0.9527, 0.1805], ["O", "4a", 0.2025, 0.3019, 0.5042]], "relaxed_in": "r²SCAN+U (U = 1 eV on V)", "starting_structure": "a calculated one from the Materials Project"}, "ground_state": {"method": "r²SCAN+U", "program": "dft", "energy_above_hull_meV_per_atom": 59, "magnetic_order": "antiferromagnetic", "kind_of_order_is_decided_in_this_method": false}, "notes_on_the_results": {"notes": ["The polarisation would be the change from a reference, a non-polar structure halfway to the reversed crystal, and each one that DFT was given couldn't be relaxed, or changed too far as it relaxed.", "The remaining notes are on the crystal's structure and ground state.", "The magnetic order is undecided, since the lowest states are too close to rank with confidence.", "The gap depends on the order: in r²SCAN+U and on the same k-points, another state, with a net moment of 1.0 μB per formula unit, has a gap that is 0.07 eV narrower."]}, "run_times": {"this_calculation": ["r²SCAN+U relaxation, 2 runs (68 atoms, spin-polarised): 38 s (18 k-points, 2 steps) and 2.3 min (12 k-points, 14 steps) on 16 vCPUs (AMD EPYC).", "r²SCAN+U single point (68 atoms, 48 k-points, spin-polarised): 79 s on 16 vCPUs (AMD EPYC).", "Together these used 68 vCPU-minutes."]}}